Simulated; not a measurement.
{"formula": "Ba3SrNb2O9", "space_group": "P-3m1", "property": "band gap", "method": {"name": "HSE06, without phonons or spin–orbit coupling, but for the values that name the coupling", "program": "dft", "known_error": "In our tests on 35 oxides of early transition metals to which it gave over 4 eV, HSE06's gap was always wider than the measured one, mostly an edge of absorption, by 1.0 eV on average."}, "notes": ["The remaining notes are on the crystal's structure and ground state.", "A real form can lie above another if it is made at high pressure or temperature. DFT can also misrank two forms, as r²SCAN puts rutile above anatase, and hcp Co above bcc."], "structure": {"cell": {"a": 5.958, "c": 7.644}, "sites": [["Ba", "1a", 0, 0, 0], ["Ba", "2d", "1/3", "2/3", 0.2971], ["Sr", "1b", 0, 0, 0.5], ["Nb", "2d", "1/3", "2/3", 0.8322], ["O", "3e", 0.5, 0, 0], ["O", "6i", 0.1771, 0.8229, 0.7023]], "relaxed_in": "r²SCAN", "starting_structure": "a calculated one from the Materials Project"}, "values": {"band_gap_eV": 4.45, "gap_type": "indirect", "valence_top_at": "A", "conduction_bottom_at": "Γ", "least_direct_gap_eV": 4.5, "least_direct_gap_at": "Γ", "band_gap_with_spin_orbit_eV": 4.43}, "ground_state": {"method": "r²SCAN", "program": "dft", "energy_above_hull_meV_per_atom": 8, "band_gap_eV": 3.46, "magnetic_order": "none"}, "notes_on_the_results": {"notes": ["The gap with spin–orbit coupling is HSE06's, less the 0.02 eV that the coupling takes from the gap in r²SCAN on this structure.", "The remaining notes are on the crystal's structure and ground state.", "The crystal lies 8 meV per atom above another structure of this formula, a measured one (COD 2020161) in space group P6_3/m."]}, "run_times": {"this_property": ["HSE06 single point with band energies (15 atoms, 36 k-points, bands at 1 k-point): 36 s on 16 vCPUs (AMD EPYC).", "r²SCAN+SOC single point with band energies (15 atoms, 36 k-points, with a search for the band edges): 3.5 min on 16 vCPUs (AMD EPYC).", "Together these used 66 vCPU-minutes.", "Of these, the runs added for a study of the band edges with spin–orbit coupling used 57 vCPU-minutes."]}}